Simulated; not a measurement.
{"material": "amorphous SiO₂/largely crystalline HfO₂ with an oxide layer of 50% Mg and 50% Nb, at 10.9×10¹⁴ cations/cm²", "family": "thinner and thicker dipole layers between amorphous silica and largely crystalline hafnia", "design": {"dopant": "Mg", "codopant": "Nb", "share": 50, "cations": 12}, "added_cations_1e14_per_cm2": {"Mg": 5.44, "Nb": 5.44}, "method": "Learned potentials made this structure. NEP89 quenched the two films, and PET-MAD relaxed them, and then, with every mass set to 25 u, melted the middle of the stack at 5000 K, held it at 3200 K for 4.5 ps, cooled it to 1400 K in 9 ps and then to 100 K, and relaxed it. r²SCAN at 500 eV (PAW, Γ point, dipole correction) then relaxed it for up to 12 steps, towards 0.12 eV/Å. Atoms tagged 0 stayed where the potentials put them, and those tagged 2 moved as one body. The undoped stacks' and crystalline oxides' values were calculated beforehand in the DFT code, with the same PAW files. A threshold shift is the vacuum step of a blank, which is the same stack with a layer of HfO₂, less this stack's. The blank's layer has as many cations as this one. What HSE06 adds to the blank is taken from a blank with eight. No cell was tested for whether bonds still join the silica to the hafnia.", "check_against_measurements": "At this dose the method failed its check. With La, Al and Y, mean shifts from the blank were 0.37 V off, where predicting no shift gives 0.29, though the three came out in the measured order. From the stack with no layer, which wasn't the check's zero, they were 0.20 V off. The measured values were interpolated or scaled from other doses, and the other elements and quantities are unchecked at this one. Measured with Mg alone, in other stacks: −0.2 V (Ritzenthaler et al., ICICDT 2015) and −0.5 V (Sato et al., VLSI Symposium 2008), both at unknown doses. No measured shift was compared for Nb.", "limits": "There is no silicon channel, gate metal or fixed charge, and the layer was put at the interface by hand. The potentials have no explicit long-range electrostatics. PET-MAD's energies favour large dipoles more than r²SCAN's do, so it probably exaggerates differences between layers. The slab's free faces can set its gap. The melt's height is fixed by an assumed volume for each oxide, which the added thickness mostly repeats.", "note": "This is one small glass. Its step scatters from glass to glass by 0.6 to 1.2 V, depending on the layer, so only the mean of many is a prediction. A state's shares are as the DFT code divides it among the atoms, and another division would give other shares.", "zero_of_the_shifts": "The blank only adds HfO₂ to HfO₂, which should shift nothing, yet its vacuum step lies 0.41 ± 0.05 V from that of the stack with no layer, for an unknown cause. So the zero of these shifts is unsure by about that much, and those from the blank were mostly more negative than the measured ones. This layer's mean shift is negative from the blank and positive from the stack with no layer, so the calculation doesn't show which way it moves a threshold.", "threshold_shift_of_all_cells_V": {"mean": -0.16, "standard_error": 0.075, "cells": 128, "mean_from_the_stack_with_no_layer": 0.25}, "r2SCAN": {"vacuum_step_hafnia_less_silica_eV": -2.591, "slab_gap_eV": 2.464, "highest_filled_state_shares": {"O": 0.95, "Si": 0.03, "Hf": 0.0, "Mg": 0.02, "Nb": 0.0}, "lowest_empty_state_shares": {"O": 0.33, "Si": 0.01, "Hf": 0.04, "Mg": 0.01, "Nb": 0.61}, "threshold_shift_V": 0.708, "largest_force_left_eV_per_angstrom": 0.079, "dopants": {"Mg": {"effective_coordination_number": 4.01, "oxygen_bond_angstrom": 2.023, "share_of_its_oxygens_on_Si": 0.33, "share_of_its_oxygens_on_Hf": 0.62}, "Nb": {"effective_coordination_number": 4.78, "oxygen_bond_angstrom": 1.935, "share_of_its_oxygens_on_Si": 0.21, "share_of_its_oxygens_on_Hf": 0.71}}, "Si_O_Si_bridges": 42, "oxygens_on_one_Si": 12, "O_O_bonds": 0}, "structure_from_the_learned_potentials": {"cell_angstrom": [10.5, 10.5, 30.0], "elements": "O O O Si O O O Si Si Si O O O O Si O O O O O O O O O O Si Si O O O Si Si O Si O O Si O O O Si Si Si O Si O O Si O O O O O O O O Si O Si O O Si Si O Si O Si Si O Si O O O Hf O O Hf O O Hf O O O Hf O O Hf Hf Hf O O Hf Hf O O O Hf Hf O O O O O O O Hf O Hf Hf Hf O O O O O O O Hf O O Hf O O Hf O Hf O O O Hf Hf O Hf O O O O O O O O Hf Hf O Mg Mg O Nb O O Nb O O O O O O Nb O Mg O Mg Mg O Nb O Mg O O O O O O O Nb Nb O", "tags": "100111011010110110000010100110101110001000001010011100100010110000110111221221111112122221112211212222122111121212221111221121111111212112222121111111111111111111111111111111111", "positions_angstrom": [[7.993, 10.332, 12.002], [8.244, 7.063, 5.064], [1.873, 1.411, 6.883], [2.052, 3.485, 11.342], [2.316, 2.339, 12.501], [2.104, 6.163, 10.072], [1.326, 9.439, 7.152], [8.379, 6.272, 10.816], [10.018, 2.666, 9.52], [7.905, 9.722, 8.359], [5.864, 8.978, 12.125], [9.821, 8.393, 6.342], [7.005, 9.642, 9.699], [8.486, 2.304, 12.598], [4.308, 3.884, 6.272], [0.225, 9.469, 15.906], [5.868, 3.203, 9.924], [9.495, 9.501, 8.689], [7.973, 9.884, 5.148], [5.726, 4.216, 5.549], [7.394, 2.097, 5.416], [3.8, 10.243, 7.377], [10.466, 0.196, 12.159], [7.485, 3.846, 7.465], [7.732, 6.046, 9.346], [7.238, 3.66, 5.852], [0.405, 1.994, 6.632], [0.861, 2.891, 10.375], [3.833, 8.094, 18.664], [1.698, 5.361, 7.619], [5.556, 8.007, 13.4], [2.68, 9.256, 8.0], [3.359, 3.758, 10.447], [3.138, 9.616, 14.534], [9.102, 1.538, 10.264], [7.784, 0.582, 7.478], [1.443, 4.853, 6.088], [3.001, 4.612, 5.578], [1.548, 1.696, 15.023], [8.394, 4.509, 5.074], [8.338, 4.94, 8.323], [3.43, 1.327, 7.273], [1.965, 6.646, 8.558], [0.536, 7.417, 8.615], [7.196, 9.163, 11.235], [4.382, 4.26, 7.876], [9.165, 4.031, 9.402], [0.031, 8.687, 7.745], [7.431, 8.528, 7.321], [2.331, 9.608, 9.543], [3.687, 0.618, 14.182], [6.859, 5.232, 14.389], [0.649, 3.451, 5.995], [0.347, 5.81, 5.285], [4.143, 8.487, 13.996], [4.195, 2.248, 6.185], [9.213, 5.822, 5.6], [9.158, 5.789, 7.227], [6.268, 5.256, 12.862], [9.852, 1.128, 5.752], [1.133, 7.675, 11.976], [2.784, 1.999, 14.019], [8.248, 0.815, 5.924], [3.086, 7.684, 7.939], [8.273, 8.459, 5.905], [10.147, 2.132, 8.028], [1.044, 6.237, 11.329], [4.426, 3.31, 9.268], [3.798, 1.894, 8.745], [9.072, 1.023, 11.797], [1.735, 9.504, 13.685], [6.711, 7.852, 14.54], [9.22, 1.094, 22.66], [5.296, 9.93, 23.361], [7.062, 1.134, 20.026], [4.022, 2.788, 24.559], [5.495, 6.251, 23.049], [8.381, 6.712, 19.455], [9.606, 7.916, 22.231], [4.344, 4.355, 20.406], [2.13, 1.005, 17.667], [1.621, 7.537, 20.946], [5.34, 9.432, 21.028], [2.916, 7.814, 24.305], [6.552, 2.23, 15.073], [1.128, 4.464, 22.866], [5.389, 2.718, 23.018], [7.849, 1.051, 24.197], [0.458, 6.46, 22.848], [0.933, 3.013, 18.669], [8.242, 3.838, 19.52], [8.264, 0.072, 18.978], [2.675, 4.467, 24.168], [3.476, 9.768, 24.754], [8.907, 3.745, 22.295], [5.652, 3.785, 12.889], [0.057, 2.662, 23.125], [4.91, 0.869, 20.252], [6.095, 8.199, 23.85], [6.944, 6.038, 24.546], [3.882, 4.371, 22.523], [6.41, 4.436, 22.642], [3.109, 4.811, 18.846], [8.81, 9.572, 24.159], [1.221, 8.409, 23.396], [8.48, 6.517, 14.826], [0.389, 2.416, 21.004], [1.294, 1.056, 19.717], [10.175, 4.048, 19.92], [8.07, 7.673, 23.72], [2.998, 10.263, 20.016], [9.218, 2.721, 24.678], [8.057, 6.724, 16.66], [1.544, 2.797, 24.731], [1.646, 6.222, 24.61], [1.2, 0.805, 23.19], [7.114, 7.109, 21.955], [6.82, 7.877, 19.985], [4.975, 0.646, 18.308], [4.693, 6.425, 20.675], [10.307, 9.901, 22.597], [3.949, 7.841, 22.647], [10.427, 5.777, 20.854], [2.822, 2.998, 17.789], [6.233, 0.108, 24.936], [3.418, 8.252, 20.63], [9.761, 5.003, 17.954], [0.355, 9.969, 20.695], [4.75, 5.302, 16.158], [10.106, 7.733, 20.14], [0.309, 0.993, 16.45], [1.777, 4.094, 16.383], [7.982, 4.364, 24.044], [0.504, 8.014, 18.321], [6.513, 0.99, 22.632], [2.744, 9.253, 16.083], [8.475, 9.079, 20.364], [6.743, 2.803, 24.527], [9.374, 6.097, 24.056], [3.899, 0.992, 22.683], [4.1, 6.079, 24.568], [4.247, 6.205, 17.91], [2.775, 1.187, 24.329], [3.32, 2.399, 19.775], [7.542, 2.792, 20.991], [3.498, 9.91, 17.822], [5.584, 9.922, 16.052], [5.383, 3.835, 15.192], [10.192, 0.594, 18.416], [4.666, 2.676, 16.782], [10.306, 9.687, 13.915], [9.937, 5.99, 10.997], [7.717, 0.991, 17.209], [3.725, 3.242, 14.494], [9.456, 0.659, 14.686], [6.147, 6.865, 18.163], [9.757, 2.696, 16.284], [7.491, 5.217, 18.161], [5.332, 6.539, 12.689], [1.557, 9.386, 11.227], [1.506, 4.84, 12.093], [8.55, 2.584, 14.581], [6.956, 3.087, 11.445], [5.489, 2.753, 20.977], [1.188, 7.824, 16.629], [5.743, 4.623, 19.001], [6.662, 8.246, 16.628], [7.122, 4.178, 16.756], [8.012, 7.766, 11.294], [9.319, 8.164, 13.903], [9.383, 4.644, 14.717], [0.11, 6.571, 15.746], [7.537, 5.225, 11.812], [2.621, 6.729, 16.806], [10.48, 4.462, 16.312], [6.001, 1.081, 16.617], [7.047, 9.159, 18.346]]}, "structure_after_r2SCAN": {"cell_angstrom": [10.5, 10.5, 30.0], "elements": "O O O Si O O O Si Si Si O O O O Si O O O O O O O O O O Si Si O O O Si Si O Si O O Si O O O Si Si Si O Si O O Si O O O O O O O O Si O Si O O Si Si O Si O Si Si O Si O O O Hf O O Hf O O Hf O O O Hf O O Hf Hf Hf O O Hf Hf O O O Hf Hf O O O O O O O Hf O Hf Hf Hf O O O O O O O Hf O O Hf O O Hf O Hf O O O Hf Hf O Hf O O O O O O O O Hf Hf O Mg Mg O Nb O O Nb O O O O O O Nb O Mg O Mg Mg O Nb O Mg O O O O O O O Nb Nb O", "tags": "100111011010110110000010100110101110001000001010011100100010110000110111221221111112122221112211212222122111121212221111221121111111212112222121111111111111111111111111111111111", "positions_angstrom": [[8.054, 10.406, 12.008], [8.244, 7.063, 5.064], [1.873, 1.411, 6.883], [2.057, 3.541, 11.304], [2.388, 2.426, 12.467], [2.125, 6.204, 10.078], [1.326, 9.439, 7.152], [8.411, 6.356, 10.774], [10.024, 2.691, 9.505], [7.905, 9.722, 8.359], [5.898, 9.12, 12.111], [9.821, 8.393, 6.342], [7.017, 9.704, 9.703], [8.512, 2.416, 12.567], [4.308, 3.884, 6.272], [0.328, 9.704, 15.896], [5.856, 3.229, 9.935], [9.495, 9.501, 8.689], [7.973, 9.884, 5.148], [5.726, 4.216, 5.549], [7.394, 2.097, 5.416], [3.8, 10.243, 7.377], [10.513, 0.344, 12.142], [7.485, 3.846, 7.465], [7.746, 6.082, 9.324], [7.238, 3.66, 5.852], [0.405, 1.994, 6.632], [0.858, 2.909, 10.378], [3.982, 8.357, 18.613], [1.698, 5.361, 7.619], [5.61, 8.152, 13.383], [2.68, 9.256, 8.0], [3.343, 3.814, 10.392], [3.224, 9.8, 14.493], [9.09, 1.576, 10.236], [7.784, 0.582, 7.478], [1.443, 4.853, 6.088], [3.001, 4.612, 5.578], [1.665, 1.87, 14.995], [8.394, 4.509, 5.074], [8.338, 4.94, 8.323], [3.43, 1.327, 7.273], [1.965, 6.646, 8.558], [0.536, 7.417, 8.615], [7.239, 9.252, 11.234], [4.382, 4.26, 7.876], [9.185, 4.064, 9.404], [0.031, 8.687, 7.745], [7.431, 8.528, 7.321], [2.338, 9.616, 9.539], [3.8, 0.784, 14.123], [6.955, 5.404, 14.35], [0.649, 3.451, 5.995], [0.347, 5.81, 5.285], [4.21, 8.632, 14.006], [4.195, 2.248, 6.185], [9.213, 5.822, 5.6], [9.158, 5.789, 7.227], [6.336, 5.409, 12.833], [9.852, 1.128, 5.752], [1.183, 7.715, 12.01], [2.888, 2.157, 13.977], [8.248, 0.815, 5.924], [3.086, 7.684, 7.939], [8.273, 8.459, 5.905], [10.147, 2.132, 8.028], [1.069, 6.292, 11.33], [4.426, 3.315, 9.254], [3.798, 1.894, 8.745], [9.092, 1.126, 11.778], [1.818, 9.663, 13.652], [6.787, 8.019, 14.501], [9.39, 1.374, 22.6], [5.466, 10.211, 23.301], [7.207, 1.391, 19.964], [4.193, 3.068, 24.499], [5.666, 6.532, 22.988], [8.517, 6.976, 19.414], [9.771, 8.197, 22.18], [4.493, 4.612, 20.339], [2.265, 1.268, 17.631], [1.77, 7.806, 20.909], [5.49, 9.706, 20.973], [3.086, 8.094, 24.245], [6.676, 2.464, 15.039], [1.298, 4.744, 22.806], [5.56, 2.998, 22.958], [8.02, 1.332, 24.137], [0.628, 6.74, 22.788], [1.085, 3.285, 18.611], [8.403, 4.09, 19.473], [8.408, 0.323, 18.93], [2.846, 4.747, 24.108], [3.647, 10.049, 24.694], [9.073, 4.021, 22.235], [5.692, 3.95, 12.898], [0.228, 2.942, 23.065], [5.055, 1.138, 20.187], [6.265, 8.48, 23.79], [7.114, 6.319, 24.486], [4.052, 4.651, 22.463], [6.58, 4.717, 22.582], [3.264, 5.06, 18.776], [8.98, 9.852, 24.099], [1.392, 8.689, 23.336], [8.577, 6.716, 14.764], [0.555, 2.699, 20.947], [1.446, 1.332, 19.664], [10.322, 4.327, 19.86], [8.241, 7.953, 23.66], [3.145, 10.526, 19.972], [9.389, 3.001, 24.618], [8.206, 6.957, 16.599], [1.715, 3.077, 24.671], [1.816, 6.503, 24.55], [1.37, 1.085, 23.13], [7.273, 7.386, 21.896], [6.955, 8.131, 19.921], [5.128, 0.867, 18.254], [4.852, 6.71, 20.598], [10.477, 10.182, 22.537], [4.12, 8.121, 22.587], [10.576, 6.052, 20.796], [2.947, 3.266, 17.708], [6.404, 0.388, 24.876], [3.567, 8.524, 20.576], [9.902, 5.256, 17.913], [0.511, 10.237, 20.643], [4.853, 5.5, 16.118], [10.243, 7.997, 20.084], [0.424, 1.223, 16.422], [1.903, 4.355, 16.305], [8.152, 4.645, 23.984], [0.636, 8.266, 18.269], [6.683, 1.27, 22.572], [2.846, 9.502, 16.054], [8.613, 9.345, 20.326], [6.914, 3.084, 24.467], [9.544, 6.377, 23.996], [4.069, 1.272, 22.623], [4.271, 6.36, 24.508], [4.385, 6.461, 17.853], [2.945, 1.468, 24.269], [3.485, 2.661, 19.704], [7.696, 3.055, 20.929], [3.622, 10.163, 17.776], [5.744, 10.155, 15.982], [5.459, 4.027, 15.135], [10.332, 0.867, 18.391], [4.812, 2.887, 16.738], [10.389, 9.906, 13.902], [9.964, 6.079, 10.974], [7.883, 1.225, 17.151], [3.792, 3.415, 14.468], [9.547, 0.882, 14.669], [6.291, 7.111, 18.076], [9.893, 2.934, 16.225], [7.65, 5.472, 18.1], [5.388, 6.683, 12.682], [1.602, 9.418, 11.238], [1.497, 4.876, 12.072], [8.675, 2.811, 14.53], [6.956, 3.181, 11.442], [5.645, 3.022, 20.92], [1.295, 8.048, 16.568], [5.899, 4.902, 18.97], [6.81, 8.491, 16.562], [7.288, 4.413, 16.728], [8.034, 7.84, 11.288], [9.399, 8.386, 13.896], [9.49, 4.857, 14.657], [0.229, 6.774, 15.691], [7.576, 5.314, 11.776], [2.745, 6.989, 16.773], [10.604, 4.702, 16.253], [6.158, 1.302, 16.57], [7.214, 9.397, 18.282]]}, "run_times": ["melt and quench of 2 cells with the learned potential PET-MAD, 64 runs (177 atoms): 2,523 to 6,088 s each on 4 vCPUs (AMD EPYC, Intel Xeon).", "r²SCAN relaxation, 128 runs (177 atoms): 108 to 919 s each on 16 vCPUs (AMD EPYC, Intel Xeon).", "HSE06 single point, 4 runs (177 atoms): 481 to 632 s each on 16 vCPUs (AMD EPYC)."]}